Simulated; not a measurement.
{"pair": "In–In", "atomic_numbers": [49, 49], "series": ["Short-range repulsion between In and another atom", "Short-range repulsion between two atoms of one element"], "about": "The energy of two neutral atoms as they're pushed together, over that of the separate atoms in the same method. It sets how an ion scatters and slows in plasma etching, sputtering and implantation. Each value is that of the lowest electronic state found with the nuclei at rest. A real collision can be too fast to stay in that state, and can eject electrons, and in a solid the neighbours change the last few eV.", "method": "All-electron calculations in PySCF, spin-unrestricted, with scalar relativity (spin-free X2C), Gaussian nuclei, density fitting and no spin–orbit coupling. The basis is Dyall's uncontracted all-electron triple-zeta one, to which we added even-tempered diffuse functions, and d and f functions in its gaps. It has no counterpoise correction. Of the functionals, r²SCAN is the main one, and only ωB97M-V has a term for dispersion.", "search": "At each distance r²SCAN searched the spins and the numbers of filled σ, π, δ and φ orbitals, in the like double-zeta basis, with real orbitals and the symmetry C2v. It moved one electron at a time, tried the neighbouring distances' configurations and orbitals, and tried opposite spins on the two atoms. The other methods ranked up to twelve of its configurations within 2 eV of its lowest, in that basis. Its own lowest few and each of theirs were then run in the triple-zeta basis, where each method gives its lowest. They all start from r²SCAN's orbitals, so they can miss a state that it puts higher or lacks, as where Hartree–Fock would part the two spins further, or slide into another of the same symmetry. No solution's stability was tested, so one may be a saddle point, and too high. For each free atom, up to eight within 2 eV were run in every method. A d-block atom was also run from every high-spin filling of its s and d orbitals, and of their hybrids. Under about 100 eV, Hartree–Fock then made a like search of its own for the pair, and gives the lower of its two results. MP2 and CCSD(T) weren't run on that search's states.", "correlated_methods": "CCSD(T) is unrestricted MP2 in the triple-zeta basis, plus the difference between CCSD(T) and MP2 in the double-zeta one, without its highest empty orbitals. For the pair it's the lowest over the configurations that are lowest in r²SCAN, ωB97M-V or MP2. A run with an amplitude over 0.6 has broken down, and isn't counted, for the pair or for an atom. CCSD(T) also needs the same Hartree–Fock determinant in both bases. So under 100 eV it isn't given where a jump in the difference between their MP2 correlation energies suggests otherwise, as at about 0.2% of points. MP2 and CCSD(T) correlate the outer 26 of the 98 electrons, and are given only at distances where a gap still lies between those and the rest. In MP2 tests of four heavy pairs that freeze shallow shells, that raised the repulsion by up to 4% at 20 to 110 eV, and by up to 16% at a few eV.", "formulas": "ZBL, Kr–C and Molière aren't calculations of this pair. They're the general screened Coulomb formulas that simulators of sputtering and implantation use, with the last two on Firsov's screening length, as in SDTrimSP's manual (Mutzke et al., report IPP 2019-02).", "numerical_checks": "A sample of 89 pairs was searched again, about twice as widely. Atoms with open d shells are the hardest to search, and there is one such atom in 39 of those pairs, and two in 14. Of the sample's 1845 distances, the second search was over 0.05 eV lower at 5 (at worst by 0.08 eV, for Mg–La at 2.2 Å, or 4% of its energy of 2.11 eV), and the first at 4 (at worst by 0.12 eV, for Br–Zr at 2 Å, or 7.1% of its energy of -1.67 eV). At 24 test geometries of 12 pairs, a much finer grid, exact integrals on the same density, and dropping fewer nearly dependent functions each moved r²SCAN's repulsion by at most 0.004 eV, and at most 0.7%.", "lab_check": "This sort of pair hasn't been checked against measurements, which we have only for pairs of noble gases. Pairs of noble gases missed our check against 26 curves of 14 pairs, which were fitted to the scattering of fast beams between 1954 and 1974, and mostly come from one review (Leonas, Sov. Phys. Usp. 15, 266 (1973)). At the middles of those curves, from 0.4 to 78 eV, r²SCAN's closest approach is off by a mean 5.4% (the mark was 5%, the signed mean is +3.7% and the worst 13%), CCSD(T)'s by 5.4% and the ZBL formula's by 9.7%. In its changes between pairs, of a mean 0.61 Å, r²SCAN is off by 21% (the mark was a third), with the right sign in 219 of the 222 over 0.1 Å.", "free_atoms_in_r²SCAN": {"In": {"spin": 1, "highest_filled_level_eV": -3.06}}, "energies_eV": [{"distance_Å": 0.35, "r²SCAN": 9063.1, "LDA": 9036.3, "PBE0": 9057.0, "ωB97M-V": 9062.7, "Hartree–Fock": 9079.3, "ZBL": 9279.3, "Kr–C": 8605.4, "Molière": 9702.4}, {"distance_Å": 0.4, "r²SCAN": 6277.7, "LDA": 6255.9, "PBE0": 6273.5, "ωB97M-V": 6278.1, "Hartree–Fock": 6292.5, "ZBL": 6403.3, "Kr–C": 5900.3, "Molière": 6956.4}, {"distance_Å": 0.45, "r²SCAN": 4554.5, "LDA": 4536.4, "PBE0": 4551.6, "ωB97M-V": 4555.6, "Hartree–Fock": 4569.5, "ZBL": 4543.3, "Kr–C": 4153.7, "Molière": 5095.1}, {"distance_Å": 0.5, "r²SCAN": 3396.1, "LDA": 3380.3, "PBE0": 3394.4, "ωB97M-V": 3397.9, "Hartree–Fock": 3412.5, "ZBL": 3297.1, "Kr–C": 2988.8, "Molière": 3790.6}, {"distance_Å": 0.6, "r²SCAN": 1934.3, "LDA": 1920.5, "PBE0": 1932.3, "ωB97M-V": 1935.5, "Hartree–Fock": 1949.6, "ZBL": 1830.1, "Kr–C": 1630.4, "Molière": 2169.0}, {"distance_Å": 0.7, "r²SCAN": 1114.3, "LDA": 1104.4, "PBE0": 1113.6, "ωB97M-V": 1116.2, "Hartree–Fock": 1127.7, "ZBL": 1070.7, "Kr–C": 937.9, "Molière": 1280.0}, {"distance_Å": 0.8, "r²SCAN": 672.0, "LDA": 665.1, "PBE0": 671.9, "ωB97M-V": 673.9, "Hartree–Fock": 682.4, "ZBL": 651.4, "Kr–C": 560.7, "Molière": 771.8}, {"distance_Å": 0.9, "r²SCAN": 424.1, "LDA": 418.8, "PBE0": 424.0, "ωB97M-V": 425.5, "Hartree–Fock": 431.6, "MP2": 426.2, "CCSD(T)": 427.6, "ZBL": 408.8, "Kr–C": 344.7, "Molière": 472.9}, {"distance_Å": 1.0, "r²SCAN": 275.9, "LDA": 271.6, "PBE0": 276.0, "ωB97M-V": 277.1, "Hartree–Fock": 282.1, "MP2": 277.3, "CCSD(T)": 278.5, "ZBL": 263.3, "Kr–C": 216.4, "Molière": 293.4}, {"distance_Å": 1.1, "r²SCAN": 181.4, "LDA": 177.7, "PBE0": 181.6, "ωB97M-V": 182.6, "Hartree–Fock": 187.0, "MP2": 181.8, "CCSD(T)": 183.4, "ZBL": 173.4, "Kr–C": 138.0, "Molière": 183.9}, {"distance_Å": 1.2, "r²SCAN": 117.0, "LDA": 114.4, "PBE0": 117.2, "ωB97M-V": 118.0, "Hartree–Fock": 120.9, "MP2": 117.1, "CCSD(T)": 118.1, "ZBL": 116.5, "Kr–C": 89.0, "Molière": 116.2}, {"distance_Å": 1.3, "r²SCAN": 75.24, "LDA": 73.15, "PBE0": 75.53, "ωB97M-V": 76.08, "Hartree–Fock": 78.33, "MP2": 74.94, "CCSD(T)": 75.86, "ZBL": 79.78, "Kr–C": 57.96, "Molière": 73.94}, {"distance_Å": 1.4, "r²SCAN": 48.57, "LDA": 46.89, "PBE0": 48.92, "ωB97M-V": 49.35, "Hartree–Fock": 51.2, "MP2": 48.19, "CCSD(T)": 49.0, "ZBL": 55.53, "Kr–C": 38.02, "Molière": 47.33}, {"distance_Å": 1.5, "r²SCAN": 31.47, "LDA": 30.07, "PBE0": 31.85, "ωB97M-V": 32.2, "Hartree–Fock": 33.83, "MP2": 31.08, "CCSD(T)": 31.82, "ZBL": 39.24, "Kr–C": 25.1, "Molière": 30.45}, {"distance_Å": 1.6, "r²SCAN": 20.37, "LDA": 19.17, "PBE0": 20.76, "ωB97M-V": 21.07, "Hartree–Fock": 22.57, "MP2": 20.03, "CCSD(T)": 20.7, "ZBL": 28.11, "Kr–C": 16.65, "Molière": 19.68}, {"distance_Å": 1.8, "r²SCAN": 8.219, "LDA": 7.288, "PBE0": 8.592, "ωB97M-V": 8.851, "Hartree–Fock": 10.18, "MP2": 7.999, "CCSD(T)": 8.556, "ZBL": 14.96, "Kr–C": 7.42, "Molière": 8.314}, {"distance_Å": 2.0, "r²SCAN": 2.762, "LDA": 2.015, "PBE0": 3.088, "ωB97M-V": 3.335, "Hartree–Fock": 4.474, "MP2": 2.646, "CCSD(T)": 3.094, "ZBL": 8.274, "Kr–C": 3.35, "Molière": 3.556}, {"distance_Å": 2.2, "r²SCAN": 0.277, "LDA": -0.333, "PBE0": 0.554, "ωB97M-V": 0.801, "Hartree–Fock": 1.772, "MP2": 0.245, "CCSD(T)": 0.594, "ZBL": 4.717, "Kr–C": 1.528, "Molière": 1.536}, {"distance_Å": 2.4, "r²SCAN": -0.805, "LDA": -1.314, "PBE0": -0.572, "ωB97M-V": -0.323, "Hartree–Fock": 0.523, "MP2": -0.773, "CCSD(T)": -0.508, "ZBL": 2.751, "Kr–C": 0.703, "Molière": 0.669}, {"distance_Å": 2.6, "r²SCAN": -1.199, "LDA": -1.639, "PBE0": -1.003, "ωB97M-V": -0.753, "Hartree–Fock": -0.055, "MP2": -1.118, "CCSD(T)": -0.926, "ZBL": 1.632, "Kr–C": 0.326, "Molière": 0.294}], "closest_approach": {"about": "The turning point of a head-on collision with that energy in the centre-of-mass frame, by interpolating each method's energies.", "values": [{"energy_eV": 1, "distance_Å": {"r²SCAN": 2.123, "LDA": 2.067, "PBE0": 2.151, "ωB97M-V": 2.177, "Hartree–Fock": 2.308, "MP2": 2.117, "CCSD(T)": 2.154, "ZBL": 2.792, "Kr–C": 2.309, "Molière": 2.303}, "formulas'_errors_in_%_of_r²SCAN's_distance": {"ZBL": 31.5, "Kr–C": 8.8, "Molière": 8.5}, "of_the_methods_but_Hartree–Fock": {"spread_in_%_of_r²SCAN's_distance": 5.2, "against_ZBL": "all stop the atoms closer together"}}, {"energy_eV": 3, "distance_Å": {"r²SCAN": 1.987, "LDA": 1.948, "PBE0": 2.005, "ωB97M-V": 2.019, "Hartree–Fock": 2.091, "MP2": 1.98, "CCSD(T)": 2.005, "ZBL": 2.367, "Kr–C": 2.028, "Molière": 2.04}, "formulas'_errors_in_%_of_r²SCAN's_distance": {"ZBL": 19.1, "Kr–C": 2.1, "Molière": 2.7}, "of_the_methods_but_Hartree–Fock": {"spread_in_%_of_r²SCAN's_distance": 3.6, "against_ZBL": "all stop the atoms closer together"}}, {"energy_eV": 10, "distance_Å": {"r²SCAN": 1.758, "LDA": 1.738, "PBE0": 1.767, "ωB97M-V": 1.773, "Hartree–Fock": 1.805, "MP2": 1.753, "CCSD(T)": 1.766, "ZBL": 1.935, "Kr–C": 1.726, "Molière": 1.757}, "formulas'_errors_in_%_of_r²SCAN's_distance": {"ZBL": 10.0, "Kr–C": -1.9, "Molière": -0.1}, "of_the_methods_but_Hartree–Fock": {"spread_in_%_of_r²SCAN's_distance": 2.0, "against_ZBL": "all stop the atoms closer together"}}, {"energy_eV": 30, "distance_Å": {"r²SCAN": 1.511, "LDA": 1.501, "PBE0": 1.514, "ωB97M-V": 1.517, "Hartree–Fock": 1.53, "MP2": 1.508, "CCSD(T)": 1.514, "ZBL": 1.58, "Kr–C": 1.457, "Molière": 1.503}, "formulas'_errors_in_%_of_r²SCAN's_distance": {"ZBL": 4.6, "Kr–C": -3.6, "Molière": -0.5}, "of_the_methods_but_Hartree–Fock": {"spread_in_%_of_r²SCAN's_distance": 1.1, "against_ZBL": "all stop the atoms closer together"}}, {"energy_eV": 100, "distance_Å": {"r²SCAN": 1.236, "LDA": 1.23, "PBE0": 1.236, "ωB97M-V": 1.238, "Hartree–Fock": 1.244, "MP2": 1.235, "CCSD(T)": 1.238, "ZBL": 1.24, "Kr–C": 1.173, "Molière": 1.233}, "formulas'_errors_in_%_of_r²SCAN's_distance": {"ZBL": 0.3, "Kr–C": -5.1, "Molière": -0.2}, "of_the_methods_but_Hartree–Fock": {"spread_in_%_of_r²SCAN's_distance": 0.6, "against_ZBL": "all stop the atoms closer together"}}, {"energy_eV": 300, "distance_Å": {"r²SCAN": 0.98, "LDA": 0.977, "PBE0": 0.98, "ωB97M-V": 0.981, "Hartree–Fock": 0.985, "MP2": 0.982, "CCSD(T)": 0.982, "ZBL": 0.97, "Kr–C": 0.929, "Molière": 0.995}, "formulas'_errors_in_%_of_r²SCAN's_distance": {"ZBL": -1.1, "Kr–C": -5.2, "Molière": 1.5}, "of_the_methods_but_Hartree–Fock": {"spread_in_%_of_r²SCAN's_distance": 0.6, "against_ZBL": "all stop the atoms farther apart"}}, {"energy_eV": 1000, "distance_Å": {"r²SCAN": 0.721, "LDA": 0.719, "PBE0": 0.721, "ωB97M-V": 0.721, "Hartree–Fock": 0.723, "ZBL": 0.713, "Kr–C": 0.688, "Molière": 0.748}, "formulas'_errors_in_%_of_r²SCAN's_distance": {"ZBL": -1.0, "Kr–C": -4.5, "Molière": 3.8}, "of_the_methods_but_Hartree–Fock": {"spread_in_%_of_r²SCAN's_distance": 0.3, "against_ZBL": "all stop the atoms farther apart"}}, {"energy_eV": 3000, "distance_Å": {"r²SCAN": 0.522, "LDA": 0.521, "PBE0": 0.521, "ωB97M-V": 0.522, "Hartree–Fock": 0.522, "ZBL": 0.515, "Kr–C": 0.4994, "Molière": 0.541}, "formulas'_errors_in_%_of_r²SCAN's_distance": {"ZBL": -1.2, "Kr–C": -4.2, "Molière": 3.8}, "of_the_methods_but_Hartree–Fock": {"spread_in_%_of_r²SCAN's_distance": 0.2, "against_ZBL": "all stop the atoms farther apart"}}]}, "momentum_transfer_cross_section": {"about": "The classical scattering integral of 1 − cos θ over the impact area, at that energy in the centre-of-mass frame, by our own quadrature. A calculated curve counts only where it's positive, so the pair's attraction is left out. The nuclear stopping is the energy that the moving atom loses to one at rest, integrated over the impact area, and so is that area times half its loss in a head-on collision. It's for the elements' mean masses, and leaves out electronic stopping.", "values": [{"energy_eV": 100, "area_Å²": {"r²SCAN": 5.44, "LDA": 5.39, "PBE0": 5.45, "ωB97M-V": 5.46, "Hartree–Fock": 5.5, "MP2": 5.43, "CCSD(T)": 5.45, "ZBL": 5.58, "Kr–C": 4.93, "Molière": 5.37}, "formulas'_errors_in_%_of_r²SCAN's_area": {"ZBL": 2.5, "Kr–C": -9.4, "Molière": -1.2}, "nuclear_stopping": {"In on In": {"energy_in_the_laboratory_eV": 200, "eV_Å²": {"r²SCAN": 544.0, "ZBL": 558.0}}}}, {"energy_eV": 300, "area_Å²": {"r²SCAN": 3.57, "LDA": 3.54, "PBE0": 3.57, "ωB97M-V": 3.57, "Hartree–Fock": 3.6, "MP2": 3.57, "CCSD(T)": 3.58, "ZBL": 3.48, "Kr–C": 3.18, "Molière": 3.59}, "formulas'_errors_in_%_of_r²SCAN's_area": {"ZBL": -2.5, "Kr–C": -10.9, "Molière": 0.8}, "nuclear_stopping": {"In on In": {"energy_in_the_laboratory_eV": 600, "eV_Å²": {"r²SCAN": 1070.0, "ZBL": 1040.0}}}}, {"energy_eV": 1000, "area_Å²": {"r²SCAN": 1.99, "LDA": 1.98, "PBE0": 1.99, "ωB97M-V": 1.99, "Hartree–Fock": 2.0, "ZBL": 1.94, "Kr–C": 1.81, "Molière": 2.12}, "formulas'_errors_in_%_of_r²SCAN's_area": {"ZBL": -2.3, "Kr–C": -9.3, "Molière": 6.4}, "nuclear_stopping": {"In on In": {"energy_in_the_laboratory_eV": 2000, "eV_Å²": {"r²SCAN": 1990.0, "ZBL": 1940.0}}}}, {"energy_eV": 3000, "area_Å²": {"r²SCAN": 1.09, "LDA": 1.08, "PBE0": 1.09, "ωB97M-V": 1.09, "Hartree–Fock": 1.09, "ZBL": 1.06, "Kr–C": 0.988, "Molière": 1.17}, "formulas'_errors_in_%_of_r²SCAN's_area": {"ZBL": -3.0, "Kr–C": -9.2, "Molière": 7.7}, "nuclear_stopping": {"In on In": {"energy_in_the_laboratory_eV": 6000, "eV_Å²": {"r²SCAN": 3260.0, "ZBL": 3170.0}}}}]}, "electronic_states": {"about": "In r²SCAN. The screening is the energy as a share of the bare nuclei's repulsion. The spin is the excess of electrons with one spin over those with the other, or 2S. Where S² is well over S(S + 1), the determinant mixes several spin states, and its spin needn't be the true ground state's. Other methods' spins are given where their lowest configuration's differs. A dipole is positive if the second atom's end is. The next configuration's energy is over the lowest's, and is given only where one that was run lies within 1 eV. It has to differ in its numbers of σ, π, δ or φ electrons, or of doubly filled orbitals.", "values": [{"distance_Å": 0.35, "screening": 0.0917, "electrons": "36 σ, 38 π, 20 δ, 4 φ", "spin": 2, "S²": 2.02, "highest_filled_level_eV": -5.0, "starts_tried": 20}, {"distance_Å": 0.4, "screening": 0.0726, "electrons": "36 σ, 38 π, 20 δ, 4 φ", "spin": 2, "S²": 2.02, "highest_filled_level_eV": -4.97, "starts_tried": 13}, {"distance_Å": 0.45, "screening": 0.0593, "electrons": "36 σ, 38 π, 20 δ, 4 φ", "spin": 2, "S²": 2.02, "highest_filled_level_eV": -5.4, "starts_tried": 25}, {"distance_Å": 0.5, "screening": 0.0491, "electrons": "36 σ, 40 π, 20 δ, 2 φ", "spin": 0, "S²": 1.0, "highest_filled_level_eV": -6.19, "spin_in_other_methods": {"LDA": 2, "PBE0": 2, "ωB97M-V": 2, "Hartree–Fock": 2}, "next_configuration_eV": 0.8, "starts_tried": 31}, {"distance_Å": 0.6, "screening": 0.0336, "electrons": "38 σ, 40 π, 20 δ", "spin": 0, "S²": 0.0, "highest_filled_level_eV": -4.44, "starts_tried": 18}, {"distance_Å": 0.7, "screening": 0.0226, "electrons": "38 σ, 44 π, 16 δ", "spin": 0, "S²": 0.0, "highest_filled_level_eV": -4.16, "starts_tried": 18}, {"distance_Å": 0.8, "screening": 0.0156, "electrons": "38 σ, 44 π, 16 δ", "spin": 0, "S²": 0.0, "highest_filled_level_eV": -6.76, "starts_tried": 7}, {"distance_Å": 0.9, "screening": 0.011, "electrons": "38 σ, 44 π, 16 δ", "spin": 0, "S²": 0.0, "highest_filled_level_eV": -7.01, "starts_tried": 6}, {"distance_Å": 1.0, "screening": 0.00798, "electrons": "38 σ, 44 π, 16 δ", "spin": 0, "S²": 0.0, "highest_filled_level_eV": -7.05, "starts_tried": 7}, {"distance_Å": 1.1, "screening": 0.00577, "electrons": "39 σ, 43 π, 16 δ", "spin": 0, "S²": 1.02, "highest_filled_level_eV": -5.56, "next_configuration_eV": 0.02, "starts_tried": 11}, {"distance_Å": 1.2, "screening": 0.00406, "electrons": "39 σ, 43 π, 16 δ", "spin": 2, "S²": 2.01, "highest_filled_level_eV": -5.08, "next_configuration_eV": 0.17, "starts_tried": 11}, {"distance_Å": 1.3, "screening": 0.00283, "electrons": "40 σ, 42 π, 16 δ", "spin": 2, "S²": 2.01, "highest_filled_level_eV": -5.35, "next_configuration_eV": 0.52, "starts_tried": 11}, {"distance_Å": 1.4, "screening": 0.00197, "electrons": "40 σ, 42 π, 16 δ", "spin": 2, "S²": 2.01, "highest_filled_level_eV": -5.53, "next_configuration_eV": 0.97, "starts_tried": 10}, {"distance_Å": 1.5, "screening": 0.00137, "electrons": "40 σ, 42 π, 16 δ", "spin": 2, "S²": 2.01, "highest_filled_level_eV": -5.58, "starts_tried": 13}, {"distance_Å": 1.6, "screening": 0.000943, "electrons": "40 σ, 42 π, 16 δ", "spin": 2, "S²": 2.01, "highest_filled_level_eV": -5.37, "starts_tried": 13}, {"distance_Å": 1.8, "screening": 0.000428, "electrons": "40 σ, 42 π, 16 δ", "spin": 2, "S²": 2.01, "highest_filled_level_eV": -5.03, "next_configuration_eV": 0.96, "starts_tried": 14}, {"distance_Å": 2.0, "screening": 0.00016, "electrons": "40 σ, 42 π, 16 δ", "spin": 2, "S²": 2.01, "highest_filled_level_eV": -4.76, "next_configuration_eV": 0.91, "starts_tried": 15}, {"distance_Å": 2.2, "screening": 1.76e-05, "electrons": "40 σ, 42 π, 16 δ", "spin": 2, "S²": 2.01, "highest_filled_level_eV": -4.51, "next_configuration_eV": 0.86, "starts_tried": 15}, {"distance_Å": 2.4, "screening": -5.59e-05, "electrons": "40 σ, 42 π, 16 δ", "spin": 2, "S²": 2.01, "highest_filled_level_eV": -4.29, "next_configuration_eV": 0.57, "starts_tried": 15}, {"distance_Å": 2.6, "screening": -9.02e-05, "electrons": "40 σ, 42 π, 16 δ", "spin": 2, "S²": 2.01, "highest_filled_level_eV": -4.11, "next_configuration_eV": 0.22, "starts_tried": 13}]}, "convergence_with_the_basis": [{"distance_Å": 0.5, "r²SCAN_eV": {"double_zeta": 3429.8, "triple_zeta": 3396.1, "quadruple_zeta": 3374.0}, "triple_over_quadruple_in_%": 0.7}, {"distance_Å": 1.0, "r²SCAN_eV": {"double_zeta": 281.4, "triple_zeta": 275.9, "quadruple_zeta": 274.8}, "triple_over_quadruple_in_%": 0.4}, {"distance_Å": 1.5, "r²SCAN_eV": {"double_zeta": 31.9, "triple_zeta": 31.47, "quadruple_zeta": 31.32}, "triple_over_quadruple_in_%": 0.5}, {"distance_Å": 2.0, "r²SCAN_eV": {"double_zeta": 2.831, "triple_zeta": 2.762, "quadruple_zeta": 2.72}, "triple_over_quadruple_in_%": 1.5}], "against_VASP": {"about": "How close VASP's PAW files can come. These are other runs than those above: r²SCAN without spin and with Fermi smearing of 0.3 eV, for the pair and its atoms, so that both codes treat spin and occupations alike. The values are free energies. VASP had its PBE-made files, a cubic box of 11 Å and the stated cutoff. Its error is against PySCF with all electrons, and includes those of its frozen cores, its overlapping spheres, its cutoff and its box, and that of PySCF's basis. The box's reached 3.5% in tests with Cs, at 3 eV. VASP's error is given as a percentage only where the all-electron repulsion is over 3 eV. A null is a run that didn't converge or finish, as VASP's may not where its spheres overlap far.", "values": [{"distance_Å": 1.1, "all_electrons_eV": 181.6, "VASP_eV": {"In at 400 eV": 47.65, "In_d at 400 eV": 46.76, "In_sv_GW at 900 eV": 176.5}, "error_in_%": {"In at 400 eV": -73.8, "In_d at 400 eV": -74.3, "In_sv_GW at 900 eV": -2.8}}, {"distance_Å": 1.2, "all_electrons_eV": 117.4, "VASP_eV": {"In at 400 eV": 38.67, "In_d at 400 eV": 37.54, "In_sv_GW at 900 eV": 111.5}, "error_in_%": {"In at 400 eV": -67.1, "In_d at 400 eV": -68.0, "In_sv_GW at 900 eV": -5.0}}, {"distance_Å": 1.3, "all_electrons_eV": 75.88, "VASP_eV": {"In at 400 eV": 31.1, "In_d at 400 eV": 32.27, "In_sv_GW at 900 eV": 72.84}, "error_in_%": {"In at 400 eV": -59.0, "In_d at 400 eV": -57.5, "In_sv_GW at 900 eV": -4.0}}, {"distance_Å": 1.4, "all_electrons_eV": 49.28, "VASP_eV": {"In at 400 eV": 24.66, "In_d at 400 eV": 27.63, "In_sv_GW at 900 eV": 48.15}, "error_in_%": {"In at 400 eV": -50.0, "In_d at 400 eV": -43.9, "In_sv_GW at 900 eV": -2.3}}, {"distance_Å": 1.5, "all_electrons_eV": 32.17, "VASP_eV": {"In at 400 eV": 19.15, "In_d at 400 eV": 22.54, "In_sv_GW at 900 eV": 31.84}, "error_in_%": {"In at 400 eV": -40.5, "In_d at 400 eV": -29.9, "In_sv_GW at 900 eV": -1.0}}, {"distance_Å": 1.6, "all_electrons_eV": 21.05, "VASP_eV": {"In at 400 eV": 14.44, "In_d at 400 eV": 17.27, "In_sv_GW at 900 eV": 20.96}, "error_in_%": {"In at 400 eV": -31.4, "In_d at 400 eV": -17.9, "In_sv_GW at 900 eV": -0.4}}, {"distance_Å": 1.8, "all_electrons_eV": 8.862, "VASP_eV": {"In at 400 eV": 7.269, "In_d at 400 eV": 8.558, "In_sv_GW at 900 eV": 8.82}, "error_in_%": {"In at 400 eV": -18.0, "In_d at 400 eV": -3.4, "In_sv_GW at 900 eV": -0.5}}, {"distance_Å": 2.0, "all_electrons_eV": 3.374, "VASP_eV": {"In at 400 eV": 2.922, "In_d at 400 eV": 3.403, "In_sv_GW at 900 eV": 3.327}, "error_in_%": {"In at 400 eV": -13.4, "In_d at 400 eV": 0.9, "In_sv_GW at 900 eV": -1.4}}, {"distance_Å": 2.2, "all_electrons_eV": 0.844, "VASP_eV": {"In at 400 eV": 0.67, "In_d at 400 eV": 0.849, "In_sv_GW at 900 eV": 0.811}}, {"distance_Å": 2.4, "all_electrons_eV": -0.324, "VASP_eV": {"In at 400 eV": -0.39, "In_d at 400 eV": -0.335, "In_sv_GW at 900 eV": -0.345}}]}, "run_times": ["a free atom's levels in PySCF, in r²SCAN and then Hartree–Fock, to choose its frozen core (1 atoms): 3 s on 16 vCPUs (AMD EPYC).", "all-electron runs of a free atom in PySCF: a search of its configurations in r²SCAN, and then LDA, PBE0, ωB97M-V, Hartree–Fock, MP2 and CCSD(T) (1 atoms): 30 s on 16 vCPUs (AMD EPYC).", "all-electron runs of the pair at each distance in PySCF: a search of its configurations in r²SCAN, and then LDA, PBE0, ωB97M-V, Hartree–Fock, MP2 and CCSD(T) (2 atoms): 3,327 s on 32 vCPUs (AMD EPYC).", "a search of the pair's configurations, in all-electron Hartree–Fock in PySCF (2 atoms): 1,840 s on 16 vCPUs (AMD EPYC).", "all-electron r²SCAN single points without spin in PySCF, of the pair and its atoms (2 atoms): 114 s on 16 vCPUs (AMD EPYC)."]}